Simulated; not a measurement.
{"material": "P6₃/mmc Hf(0001) on Pm-3m Pd₃Sn(111)", "family": "joints between two conductors", "design": {"substrate": "Pd3Sn", "film": "Hf", "fit": 1}, "method": "One abrupt interface between two stoichiometric slabs in vacuum, at 0 K, with the film strained to the substrate. Indices are on the axes of each space group's standard setting. Each crystal was relaxed beforehand in r²SCAN+rVV10 in VASP. The learned potential PET-MAD ranked its faces and endings, and with D3 chose the arrangement, and but for magnetic metals and some other magnets set the film's thinning and inner displacements and each slab's far face, which DFT holds as they are. r²SCAN+rVV10 in our DFT code (PAW, 480 eV, dipole correction) relaxed up to 6 Å on each side of the interface, and the same atoms of each slab alone, for up to three pairs of endings. The values are those of the pair with the highest work of separation less the cost of its two cuts, which is the potential's less what the bare slabs gain in DFT.", "check_against_measurements": {"summary": "The works were compared with published values for 30 pairs. The 6 pairs of solid elements, whose values rest on estimated surface energies, were 0.27 J/m² off (root mean square), but the 24 of a metal on a carbide, nitride or boride, mostly measured as liquid drops and then raised by 28% (the median by which the solid metals' calculated surface energies exceed their liquids' measured surface tensions), were 1.3 J/m² too high on average, and their differences hardly beat predicting none (1.15 against 1.26 J/m²). The work functions of 41 faces, nearly all of elements, were 0.31 eV off, and 0.11 eV too low on average. Works between other compounds, and the distance, are unchecked. About a fifth of the library was added after this comparison: most of its magnets, ordered alloys and semimetals, every crystal of over 24 atoms, and those with Pr, Nd or a noble gas.", "properties": {"work of separation": {"bar": "missed, with an error in a change of 1.18 J/m², against a bar of 0.45 and 1.44 for predicting no change", "least_change_taken_as_resolved": "1.45 J/m²"}, "contact potential": {"bar": "missed, with an error in a change of 0.41 eV, against a bar of 0.30 and 0.82 for predicting no change", "least_change_taken_as_resolved": "0.45 eV"}}}, "warnings": ["Nothing tests how far the two crystals would react in time, or whether this interface could be grown. Other faces, endings or oxygen contents can give very different values."], "substrate": {"formula": "Pd3Sn", "space_group": "Pm-3m", "lattice_lengths_A": [3.993, 3.993, 3.993], "face": "(111)", "cells_in_the_ending": 1, "outer_planes_before_relaxing": "Pd₃Sn, Pd₃Sn at 2.3 Å", "on_the_relaxed_bare_face": "each element's outermost atom lies at a depth of 0.0 Å for Sn and 0.0 Å for Pd", "bare_work_function_eV": 4.73}, "film": {"formula": "Hf", "space_group": "P6_3/mmc", "lattice_lengths_A": [3.183, 3.183, 5.022], "face": "(0001)", "cells_in_the_ending": 1, "outer_planes_before_relaxing": "Hf, Hf at 2.5 Å", "note": "The lattice lengths are the unstrained crystal's, and the bare levels the strained film's.", "bare_work_function_eV": 4.52}, "fit": "3 cells of Hf(0001) on 1 of Pd₃Sn(111), with [01-10] along [10-1], in 27.6 Å² and 35 atoms; the film is strained by +2.4% and +2.4% in the plane and −0.9% along its normal", "values": {"work_of_separation_J_per_m2": 4.04, "shortest_distance_across_A": 2.58, "contact_potential_eV": -0.21}, "standard_errors": {}, "definitions": {"work_of_separation_J_per_m2": "The energy to part the interface into two relaxed slabs, with the film still strained.", "shortest_distance_across_A": "The shortest distance between an atom of the substrate and one of the film.", "contact_potential_eV": "The film's work function less the substrate's, on the bare faces that join."}, "search": ["the learned potential PET-MAD, with D3's dispersion, relaxed 32 placings, and has a work of separation of 4.11 J/m² for this one", "Pd₃Sn ends, before relaxing and in one cell of its face, in Pd₃Sn, Pd₃Sn at 2.3 Å", "Hf ends, before relaxing and in one cell of its face, in Hf, Hf at 2.5 Å"], "other_endings": [], "bonding": "shortest distance across 2.58 Å (Hf–Pd, the film's atom first); contacts within 1.17 times their covalent radii and 0.7 Å of both atoms' shortest: Hf–Pd 21.7 per nm² at 2.58–3.28 Å, Hf–Sn 10.9 per nm² at 3.14–3.15 Å", "structure": {"cell_A": [[5.647, 0.0, 0.0], [-2.824, 4.89, 0.0], [0.0, 0.0, 34.56]], "symbols": "Pd Pd Pd Sn Pd Pd Pd Sn Pd Pd Pd Sn Pd Pd Pd Sn Pd Pd Pd Sn Hf Hf Hf Hf Hf Hf Hf Hf Hf Hf Hf Hf Hf Hf Hf", "substrate_atoms": 20, "positions_from_the_learned_potential_A": [[4.24, 0.81, 6.61], [2.82, 3.26, 6.6], [1.41, 0.81, 6.6], [-0.0, 3.26, 6.51], [1.4, 2.45, 8.85], [-0.0, 4.89, 8.85], [-1.41, 2.45, 8.85], [-2.82, 4.89, 8.83], [-1.41, 4.08, 11.14], [-0.0, 1.63, 11.14], [1.41, 4.08, 11.14], [2.82, 1.63, 11.14], [4.27, 0.9, 13.44], [2.74, 3.25, 13.44], [1.47, 0.75, 13.44], [0.0, 3.26, 13.45], [1.31, 2.25, 15.84], [3.04, 0.0, 15.83], [4.13, 2.62, 15.83], [-2.82, 4.89, 15.65], [-0.93, 1.63, 28.05], [-2.81, 4.89, 25.66], [-0.92, 1.63, 23.12], [-2.81, 4.89, 20.63], [-0.89, 1.58, 18.15], [1.9, 3.26, 28.05], [2.84, 1.63, 25.66], [1.9, 3.26, 23.12], [2.84, 1.62, 20.59], [1.92, 3.31, 18.16], [-0.93, 4.89, 28.05], [0.02, 3.26, 25.66], [-0.92, 4.89, 23.12], [0.02, 3.26, 20.6], [-0.98, 4.88, 18.15]], "relaxed_positions_A": [[4.24, 0.81, 6.61], [2.82, 3.26, 6.6], [1.41, 0.81, 6.6], [-0.0, 3.26, 6.51], [1.4, 2.45, 8.85], [-0.0, 4.89, 8.85], [-1.41, 2.45, 8.85], [-2.82, 4.89, 8.83], [-1.41, 4.08, 11.14], [0.0, 1.63, 11.14], [1.41, 4.08, 11.14], [2.82, 1.63, 11.14], [4.27, 0.91, 13.44], [2.74, 3.27, 13.45], [1.47, 0.75, 13.44], [0.0, 3.26, 13.44], [1.33, 2.26, 15.86], [3.02, 0.0, 15.85], [4.13, 2.6, 15.86], [-2.82, 4.89, 15.64], [-0.93, 1.62, 28.01], [-2.81, 4.88, 25.62], [-0.93, 1.63, 23.08], [-2.8, 4.89, 20.62], [-0.91, 1.62, 18.17], [1.89, 3.25, 28.01], [2.84, 1.62, 25.62], [1.9, 3.26, 23.08], [2.84, 1.62, 20.59], [1.9, 3.27, 18.18], [-0.93, 4.88, 28.01], [0.01, 3.25, 25.62], [-0.93, 4.89, 23.08], [0.01, 3.26, 20.59], [-0.94, 4.88, 18.17]], "largest_force_eV_per_A": 0.021}, "run_times": ["structure search with the learned potential PET-MAD and D3 (35 atoms): 102 s on 16 vCPUs (AMD EPYC).", "r²SCAN+rVV10 relaxation of a slab in our DFT code, 3 runs (15 to 35 atoms): 40 to 90 s each on 16 vCPUs (AMD EPYC, Intel Xeon).", "r²SCAN+rVV10 single point of a slab in our DFT code, 3 runs (15 to 35 atoms): 43 to 119 s each on 16 vCPUs (Intel Xeon)."]}